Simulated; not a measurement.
{"formula": "Sr2Au3ZnGe4", "space_group": "P-4m2", "property": "Mössbauer parameters", "of": {"nucleus": "197Au"}, "method": {"name": "r²SCAN", "program": "dft", "known_error": "Those of linear gold(I) were 11 to 38% too small, and those of square-planar gold(III) up to 1.9 mm/s off, most of all where the measured one is near zero."}, "notes": ["Spin–orbit coupling is left out, which can move the gradients at and beside Au. In our tests it moved some heavy elements' by next to nothing, and Bi's in Bi₂Se₃ by over half.", "The line was fitted to shifts from −1.47 to +2.45 mm/s, so one outside that range may be further off."], "values": {"sites": {"Au1": {"isomer_shift_mm_per_s": null, "quadrupole_splitting_mm_per_s": -0.87, "Vzz_1e21_V_per_m2": -8.16, "asymmetry": 0, "Vzz_axis": "along c"}, "Au2": {"isomer_shift_mm_per_s": null, "quadrupole_splitting_mm_per_s": -1.03, "Vzz_1e21_V_per_m2": -9.71, "asymmetry": 0.01, "Vzz_axis": "along c (towards a neighbouring Ge)"}}}, "structure": {"cell": {"a": 4.411, "c": 10.875}, "sites": [["Sr", "2g", 0, 0.5, 0.2473], ["Au", "1a", 0, 0, 0], ["Au", "2g", 0, 0.5, 0.6335], ["Zn", "1b", 0.5, 0.5, 0], ["Ge", "1c", 0.5, 0.5, 0.5], ["Ge", "1d", 0, 0, 0.5], ["Ge", "2g", 0, 0.5, 0.8677]], "relaxed_in": "r²SCAN", "starting_structure": "a calculated one from the Alexandria database"}, "ground_state": {"method": "r²SCAN", "program": "dft", "energy_above_hull_meV_per_atom": 13, "magnetic_order": "none"}, "notes_on_the_results": {"notes": ["The parameters are for atoms at rest. Velocities are for the γ ray of 77.3 keV. The splitting has the sign of eQVzz, for the ground level's tabulated quadrupole moment Q of +547 mb (Stone, IAEA, INDC(NDS)-0833, 2021). A site's number counts its element's sites in the structure's order.", "At Au1 the isomer shift comes out as +2.40 mm/s.", "At Au2 the isomer shift comes out as +3.72 mm/s.", "By Löwdin's projections in the DFT code, Au1's d orbitals hold 9.62 electrons, and dxy + dx²−y² − (dxz + dyz)/2 − dz² is +0.03, with z along the axis of Vzz; Au2's d orbitals hold 9.54 electrons, and dxy + dx²−y² − (dxz + dyz)/2 − dz² is +0.01, with z along the axis of Vzz. These counts move charge from anions to cations, so they compare only between sites with like neighbours, and to about 0.03 electron. A positive imbalance makes Vzz more positive, but uneven p orbitals, which aren't counted, often outweigh it.", "The isomer shift is against a source in Pt, from the density at the nucleus by a straight line that is fitted to the measured shifts of 12 sites. It misses those by nearly a fifth of their range, so the shift isn't given as a value."]}, "run_times": {"this_property": ["r²SCAN single point with electric field gradients (10 atoms, 1,960 k-points): 2.5 min on 4 vCPUs (Intel Xeon).", "r²SCAN single point with electric field gradients on a coarser k-mesh as a check (10 atoms, 864 k-points): 2.0 min on 4 vCPUs (Intel Xeon).", "r²SCAN single point (10 atoms, 384 k-points): 37 s on 4 vCPUs (AMD EPYC).", "Together these used 20 vCPU-minutes."]}}